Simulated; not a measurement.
{"formula": "Mg2InAlF8", "space_group": "C2/m", "property": "refractive index and optical absorption", "method": {"name": "r²SCAN by independent particles, moved to HSE06's gap, without excitons, local fields, phonons or spin–orbit coupling", "program": "dft", "known_error": "In our tests on 54 crystals with direct gaps over 1.2 eV, it missed the refractive index measured below the gap by 3% on average, while Abbe numbers were about a quarter too high, and absorption near the edge was often only half the measured."}, "notes": ["The onsets rest on HSE06's gap, which is too narrow in such halides, and leave out excitons, which lower a real edge and so take back part of that error. In our tests on five, that gap lay from 1.5 eV under the measured edge of absorption to 0.3 above it.", "Coordinates of k are in the reciprocal axes of the conventional cell.", "The remaining notes are on the crystal's structure and ground state.", "The gap of a halide in r²SCAN is typically 25 to 35% too narrow, by our tests."], "structure": {"cell": {"a": 7.945, "b": 6.017, "c": 7.184, "beta": 107.89}, "sites": [["Mg", "4i", 0.4496, 0, 0.7713], ["In", "2a", 0, 0, 0], ["Al", "2c", 0, 0, 0.5], ["F", "4i", 0.2336, 0, 0.5572], ["F", "4i", 0.3432, 0, 0.9851], ["F", "8j", 0.017, 0.2181, 0.6835]], "relaxed_in": "r²SCAN", "starting_structure": "a calculated one from the Alexandria database"}, "values": {"refractive_index_at_long_wavelengths": 1.56, "electronic_permittivity": 2.42, "refractive_index_at_589_nm": 1.59, "refractive_index_at_589_nm_by_polarisation": {"at 35° from c": 1.55, "at 53° from a": 1.58, "along b": 1.64}, "birefringence_at_long_wavelengths": 0.067, "birefringence_at_589_nm": 0.087, "abbe_number": 24, "onset_of_direct_absorption_at_1_per_μm_eV": 4.85, "onset_above_band_gap_eV": 0.2, "onset_of_direct_absorption_at_10_per_μm_eV": 4.85, "direct_absorption_at_589_nm_per_μm": 0, "efficiency_of_an_ideal_solar_cell_0.5_μm_thick_by_direct_absorption_percent": 0.0}, "ground_state": {"method": "r²SCAN", "program": "dft", "energy_above_hull_meV_per_atom": 121, "magnetic_order": "none"}, "notes_on_the_results": {"notes": ["Every transition is moved up by 0.71 eV, which makes the least direct gap 4.85 eV, as in HSE06. The band gap in HSE06 is 4.65 eV, and without phonons nothing is absorbed between the two.", "The transition across r²SCAN's least direct gap, at the zone-boundary point k = (0.5, 0.5, −0.5), is allowed: its Kane energy 2|p|²/m is 2.39 eV, as a mean over polarisations.", "Some polarisation reaches 1 per μm at 4.85 eV, and at 5.50 eV all of them do, a spread of 0.65 eV. The first polarisation lies along b and the last at 13° from c, 90° apart.", "Up to 12 eV, the mean ε₂, smoothed by 0.1 eV, has peaks of 3.1 at 5.8 eV, 1.7 at 7.8 eV, 1.2 at 8.9 eV and 0.82 at 10.7 eV."]}, "run_times": {"this_property": ["HSE06 single point with band energies (12 atoms, 45 k-points, bands at 5 k-points): 14 s on 16 vCPUs (AMD EPYC).", "r²SCAN single point with independent-particle optics (12 atoms, 120 k-points, 60-point k-mesh for the optics, 82 bands, k·p interpolation between the k-points): 48 s on 4 vCPUs (AMD EPYC).", "r²SCAN single point with independent-particle optics (12 atoms, 120 k-points, 1 k-point for the optics, 22 empty bands): 20 s on 4 vCPUs (AMD EPYC).", "Together these used 8.3 vCPU-minutes."]}}